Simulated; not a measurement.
{"formula": "Rb2KZn2F7", "space_group": "I4/mmm", "property": "relaxed structure and formation energy", "method": {"name": "r²SCAN", "program": "dft", "known_error": "On oxides and halides in our tests, it missed measured formation enthalpies by 0.07 eV per atom and volumes by 1% on average. Its competing phases and elements may have used any of our builds. Put on one zero, their energies agreed within 0.13 meV per atom in nine of ten, but about one magnetic run in fifty ended in another state."}, "notes": ["A learned potential took the relaxation's first steps, and DFT finished it. No distortion of lower symmetry was looked for, except any that an order of spins or orbitals brings, so the crystal may be unstable against one.", "The hull is built from a list of measured and predicted phases of these elements, in the same method. Most of those were relaxed by a learned potential and then loosely by DFT, which in a few left the potential's cell as it was.", "A label such as F1 counts that element's sites, in the structure's order.", "The formation energy is relative to bcc Rb, bcc K, hcp Zn and F₂ molecules.", "Our list of phases has no other structure of this formula, so none was compared.", "The gap of a halide in r²SCAN is typically 25 to 35% too narrow, by our tests."], "structure": {"cell": {"a": 4.093, "c": 21.748}, "sites": [["Rb", "4e", 0, 0, 0.184], ["K", "2a", 0, 0, 0], ["Zn", "4e", 0, 0, 0.4072], ["F", "2b", 0, 0, 0.5], ["F", "4e", 0, 0, 0.3146], ["F", "8g", 0, 0.5, 0.091]], "relaxed_in": "r²SCAN", "before_relaxation": {"source": "a calculated one, made by putting other elements into a structure from the Materials Project or the Crystallography Open Database and relaxing it with the learned potential PET-OMat", "space_group": "I4/mmm", "cell": {"a": 4.176, "c": 22.079}, "sites": [["Rb", "4e", 0, 0, 0.184], ["K", "2a", 0, 0, 0], ["Zn", "4e", 0, 0, 0.4068], ["F", "2b", 0, 0, 0.5], ["F", "4e", 0, 0, 0.3141], ["F", "8g", 0, 0.5, 0.0914]]}}, "values": {"formation_energy_eV_per_atom": -2.847, "energy_above_hull_meV_per_atom": 0, "cohesive_energy_eV_per_atom": 3.8, "band_gap_eV": 4.93, "gap_is_direct": false, "least_direct_gap_eV": 6.3, "density_g_per_cm3": 4.32, "volume_Å3_per_atom": 15.18, "magnetic_order": "none", "dimensions_of_bonding": 3, "is_polar": false, "nearest_neighbours_Å": {"Zn–F": 2.01, "Rb–F": 2.84, "K–F": 2.85}, "neighbours": {"Rb": "9 F (1 at 2.84, 4 at 2.88 and 4 at 2.89 Å)", "K": "12 F (8 at 2.85 and 4 at 2.89 Å) [KF₁₂ cuboctahedron]", "Zn": "6 F (1 at 2.01, 1 at 2.02 and 4 at 2.05 Å) [ZnF₆ octahedron]", "F1": "2 Zn at 2.02 Å (180° apart) and 4 K at 2.89 Å", "F2": "1 Zn at 2.01 Å and 5 Rb (1 at 2.84 and 4 at 2.89 Å)", "F3": "2 Zn at 2.05 Å (178° apart), 2 K at 2.85 Å and 2 Rb at 2.88 Å"}, "shortest_distances_of_other_pairs_Å": {"Rb–Zn": 3.51, "K–Zn": 3.53}, "lowest_mixture_of_other_formulas": [{"formula": "Rb2ZnF4", "space_group": "I4/mmm", "share_of_atoms": 0.583, "formation_energy_eV_per_atom": -2.856, "structure_is_from": "the Materials Project"}, {"formula": "KZnF3", "space_group": "Pm-3m", "share_of_atoms": 0.417, "formation_energy_eV_per_atom": -2.836, "structure_is_from": "the Materials Project"}], "energy_above_that_mixture_meV_per_atom": 0}, "notes_on_the_results": {"notes": ["Through its 6 F, Zn shares corners with 5 Zn (Zn–F–Zn 178 to 180°). That count leaves out Rb and K.", "No moments survive from a start with parallel spins.", "The band gap is indirect, from the zone-boundary point k = (0.5, 0.5, 0) to Γ. The least direct gap lies at a point near k = (0.08, 0.01, 0). Here k is in the reciprocal axes of the conventional cell."]}, "run_times": {"relaxation_and_ground_state": ["r²SCAN single point, 2 runs (12 atoms): 6 s (243 k-points) and 7 s (64 k-points, spin-polarised) on 4 vCPUs (Intel Xeon).", "r²SCAN relaxation (12 atoms, 64 k-points, 5 steps): 6 s on 16 vCPUs (Intel Xeon).", "r²SCAN single point with band energies, 4 runs (12 atoms, 64 k-points): from 6 s (bands at 10 k-points) to 15 s (bands at 17 k-points) on 4 vCPUs (Intel Xeon), summing to 42 s.", "Together these used 5.3 vCPU-minutes."]}}